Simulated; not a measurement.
{"formula": "La4GeSi", "space_group": "Pmmn", "property": "relaxed structure and formation energy", "method": {"name": "r²SCAN", "program": "dft", "known_error": "On alloys and other crystals with few anions or none in our tests, it missed measured formation enthalpies by 0.05 eV per atom and volumes by 1.5% on average. Its competing phases and elements may have used any of our builds. Put on one zero, their energies agreed within 0.13 meV per atom in nine of ten, but about one magnetic run in fifty ended in another state."}, "notes": ["A learned potential took the relaxation's first steps, and DFT finished it. No distortion of lower symmetry was looked for, except any that an order of spins or orbitals brings, so the crystal may be unstable against one.", "The hull is built from a list of measured and predicted phases of these elements, in the same method. Most of those were relaxed by a learned potential and then loosely by DFT, which in a few left the potential's cell as it was.", "The states at the Fermi level are averaged over about 0.1 eV.", "A label such as La1 counts that element's sites, in the structure's order.", "The formation energy is relative to double hcp La, diamond Ge and diamond Si.", "Our list of phases has no other structure of this formula, so none was compared."], "caution": "Some of these results are doubtful; see the notes after them.", "values": {"formation_energy_eV_per_atom": -0.591, "energy_above_hull_meV_per_atom": 96, "cohesive_energy_eV_per_atom": 4.64, "band_gap_eV": 0.0, "states_at_fermi_level_per_eV_per_atom": 0.74, "unenhanced_sommerfeld_coefficient_mJ_per_K2_per_mol_of_atoms": 1.75, "density_g_per_cm3": 6.39, "volume_Å3_per_atom": 28.43, "magnetic_order": "antiferromagnetic", "kind_of_order_is_decided_in_this_method": true, "net_moment_μB_per_formula_unit": 0.0, "dimensions_of_bonding": 3, "is_polar": false, "nearest_neighbours_Å": {"La–Ge": 3.01, "La–La": 3.09, "La–Si": 3.15}, "neighbours": {"La1": "1 Ge at 3.03 Å, 4 Si (2 at 3.23 and 2 at 3.40 Å) and 6 La (2 at 3.44 and 4 at 3.47 Å)", "La2": "4 Ge (2 at 3.01 and 2 at 3.40 Å), 1 Si at 3.15 Å and 6 La (4 at 3.62 and 2 at 3.72 Å)", "La3": "8 La at 3.09 to 3.72 Å, 3 Si (2 at 3.36 and 1 at 3.49 Å) and 3 Ge (1 at 3.58 and 2 at 3.76 Å)", "Ge": "11 La (3 at 3.01 to 3.03 and 8 at 3.40 to 3.76 Å)", "Si": "11 La at 3.15 to 3.49 Å"}, "lowest_mixture_of_other_formulas": [{"formula": "La7Ge3", "space_group": "P6_3mc", "share_of_atoms": 0.556, "formation_energy_eV_per_atom": -0.696, "structure_is_from": "Alexandria"}, {"formula": "La5Si3", "space_group": "I4/mcm", "share_of_atoms": 0.444, "formation_energy_eV_per_atom": -0.676, "structure_is_from": "the Materials Project"}], "energy_above_that_mixture_meV_per_atom": 96}, "structure": {"origin_choice": 2, "cell": {"a": 5.377, "b": 6.799, "c": 9.332}, "sites": [["La", "2a", 0.25, 0.25, 0.1021], ["La", "2b", 0.25, 0.75, 0.4271], ["La", "4e", 0.25, 0.0224, 0.7732], ["Ge", "2a", 0.25, 0.25, 0.4268], ["Si", "2b", 0.25, 0.75, 0.0896]], "relaxed_in": "r²SCAN", "before_relaxation": {"source": "a calculated one from the Alexandria database", "space_group": "Pmmn", "origin_choice": 2, "cell": {"a": 5.313, "b": 6.827, "c": 9.333}, "sites": [["La", "2a", 0.25, 0.25, 0.1001], ["La", "2b", 0.25, 0.75, 0.425], ["La", "4e", 0.25, 0.0159, 0.7794], ["Ge", "2a", 0.25, 0.25, 0.424], ["Si", "2b", 0.25, 0.75, 0.089]]}}, "notes_on_the_results": {"notes": ["DFT often gives a metal weak moments that the real one lacks, so this one's may not be real."]}, "run_times": {"relaxation_and_ground_state": ["The learned potential PET-MAD, first guess at the structure, which DFT may not use (12 atoms): 9 s on 4 vCPUs (AMD EPYC).", "r²SCAN single point, 6 runs (12 atoms): from 30 s (96 k-points, light settings) to 3.1 min (96 k-points, spin-polarised, light settings) on 4 vCPUs (Intel Xeon), summing to 8.1 min.", "r²SCAN single point, 12 runs (spin-polarised): from 18 s (24 atoms, 48 k-points, light settings) to 62 s (24 atoms, 140 k-points) on 16 vCPUs, summing to 6.8 min.", "r²SCAN relaxation, 2 runs (12 atoms, 120 k-points, spin-polarised): 64 s (9 steps) and 96 s (7 steps) on 16 vCPUs (Intel Xeon).", "r²SCAN single point with band energies (24 atoms, 140 k-points, bands at 100 k-points, spin-polarised): 78 s on 16 vCPUs (AMD EPYC).", "Together these used 3.4 vCPU-hours."]}}